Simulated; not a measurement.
{"formula": "Y2ZnNiO6", "space_group": "R-3", "property": "relaxed structure and formation energy", "method": {"name": "r²SCAN+U (U = 2.4 eV on Ni)", "program": "dft", "known_error": "On oxides and halides with a U in our tests, it missed measured formation enthalpies by 0.03 eV per atom and volumes by 1% on average. Its competing phases and elements may have used any of our builds. Put on one zero, their energies agreed within 0.13 meV per atom in nine of ten, but about one magnetic run in fifty ended in another state."}, "notes": ["A learned potential took the relaxation's first steps, and DFT finished it. No distortion of lower symmetry was looked for, except any that an order of spins or orbitals brings, so the crystal may be unstable against one.", "The hull is built from a list of measured and predicted phases of these elements, in the same method. Most of those were relaxed by a learned potential and then loosely by DFT, which in a few left the potential's cell as it was.", "The energies of the metals with a U, and of O₂, F₂ and Cl₂, each have a shift that is fitted to measured formation enthalpies.", "Through its 9 O, Y shares faces with 1 Zn and 1 Ni, edges with 6 Y, 3 Zn and 3 Ni, and corners with 6 Y. Through its 6 O, Zn shares faces with 2 Y, edges with 6 Y, and corners with 6 Ni. Through its 6 O, Ni shares faces with 2 Y, edges with 6 Y, and corners with 6 Zn.", "The formation energy is relative to hcp Y (ferromagnetic in r²SCAN, unlike the real metal; the moments lower that metal by about 40 meV per Y atom), hcp Zn, Ni's fitted energy and O₂'s fitted energy.", "Our list of phases has no other structure of this formula, so none was compared.", "In a compound of low-spin Fe, Co or Ni without moments, the gap in r²SCAN+U can be too wide as well as too narrow."], "structure": {"cell": {"a": 5.431, "c": 12.559}, "sites": [["Y", "6c", 0, 0, 0.2576], ["Zn", "3a", 0, 0, 0], ["Ni", "3b", 0, 0, 0.5], ["O", "18f", 0.0225, 0.4219, 0.2505]], "relaxed_in": "r²SCAN+U (U = 2.4 eV on Ni)", "before_relaxation": {"source": "a calculated one from the Alexandria database", "space_group": "R-3", "cell": {"a": 5.503, "c": 12.69}, "sites": [["Y", "6c", 0, 0, 0.2599], ["Zn", "3a", 0, 0, 0], ["Ni", "3b", 0, 0, 0.5], ["O", "18f", 0.0254, 0.4207, 0.2511]]}}, "values": {"formation_energy_eV_per_atom": -2.531, "energy_above_hull_meV_per_atom": 63, "band_gap_eV": 1.61, "gap_is_direct": false, "least_direct_gap_eV": 1.9, "density_g_per_cm3": 6.18, "volume_Å3_per_atom": 10.7, "magnetic_order": "none", "dimensions_of_bonding": 3, "is_polar": false, "nearest_neighbours_Å": {"Ni–O": 1.87, "Zn–O": 2.03, "Y–O": 2.23}, "neighbours": {"Y": "9 O (3 at 2.23, 3 at 2.52 and 3 at 2.80 Å) [3 more O at 3.20 Å]", "Zn": "6 O at 2.03 Å [ZnO₆ octahedron, angles 84 to 96°]", "Ni": "6 O at 1.87 Å [NiO₆ octahedron]", "O": "1 Ni at 1.87 Å, 1 Zn at 2.03 Å and 3 Y (1 at 2.23, 1 at 2.52 and 1 at 2.80 Å)"}, "shortest_distances_of_other_pairs_Å": {"Y–Ni": 3.04, "Y–Zn": 3.24, "Y–Y": 3.67, "Zn–Ni": 3.77}, "lowest_mixture_of_other_formulas": [{"formula": "YNiO3", "space_group": "Pnma", "share_of_atoms": 0.5, "formation_energy_eV_per_atom": -2.508, "structure_is_from": "the Materials Project"}, {"formula": "Y2O2(O2)", "space_group": "C2/m", "share_of_atoms": 0.3, "formation_energy_eV_per_atom": -3.329, "structure_is_by_analogy": true}, {"formula": "ZnO", "space_group": "P6_3mc", "share_of_atoms": 0.2, "formation_energy_eV_per_atom": -1.71, "structure_is_from": "the Materials Project"}], "energy_above_that_mixture_meV_per_atom": 63}, "notes_on_the_results": {"notes": ["No moments survive from a start with parallel spins.", "Occupations of the d shells' natural orbitals, out of 1 for each spin, with U = 2.4 eV on Ni: Ni, 1.00 × 3, 0.53 × 2 in both spins.", "The band gap is indirect, from the zone-boundary point k = (0.5, 0, 0.5) to the zone-boundary point k = (0, 0.5, 1). The least direct gap lies at the zone-boundary point k = (0.5, 0, 0.5). Here k is in the reciprocal axes of the conventional cell."]}, "run_times": {"relaxation_and_ground_state": ["The learned potential PET-OMat, first guess at the structure, which DFT may not use (10 atoms): 8 s on 4 vCPUs (AMD EPYC).", "r²SCAN+U single point, 3 runs (10 atoms): from 10 s (98 k-points, spin-polarised) to 12 s (7×7×7 k-mesh) on 4 vCPUs (AMD EPYC), summing to 33 s.", "r²SCAN+U relaxation (10 atoms, 98 k-points, 6 steps): 14 s on 4 vCPUs (AMD EPYC).", "r²SCAN+U single point with band energies, 2 runs (10 atoms, 7×7×7 k-mesh): 10 s (bands at 14 k-points) and 16 s (bands at 92 k-points) on 4 vCPUs (AMD EPYC).", "Together these used 5.4 vCPU-minutes."]}}